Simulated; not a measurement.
{"formula": "CuInSn", "space_group": "F-43m", "property": "band gap", "method": {"name": "HSE06, without phonons or spin–orbit coupling", "program": "dft", "known_error": "In our tests HSE06 closed several narrow gaps, of up to 0.3 eV, and an optical one of 0.75 eV. A zero can also be false where the real crystal has a lower symmetry."}, "notes": ["The remaining notes are on the crystal's structure and ground state.", "r²SCAN puts grey tin, the reference for Sn, about 0.1 eV per atom too far below white tin, the metal (against the real difference in Mehl et al., arXiv:2010.07168). So a metal's formation energy can be about 0.1 eV too high for each Sn atom, as our fit to measured intermetallics also finds, with a wide scatter. That changes its energy above the hull only where elemental Sn is a competing phase."], "values": {"band_gap_eV": 0.0, "band_gap_with_spin_orbit_eV": null}, "structure": {"cell": {"a": 6.35}, "sites": [["Cu", "4a", 0, 0, 0], ["In", "4c", 0.25, 0.25, 0.25], ["Sn", "4d", 0.75, 0.75, 0.75]], "relaxed_in": "r²SCAN", "starting_structure": "a calculated one from the Alexandria database"}, "ground_state": {"method": "r²SCAN", "program": "dft", "energy_above_hull_meV_per_atom": 26, "band_gap_eV": 0.0, "band_gap_with_spin_orbit_eV": 0.0, "magnetic_order": "none"}, "notes_on_the_results": {"notes": ["HSE06 with spin–orbit coupling wasn't run, since so plain a metal would have no gap with it either."]}, "run_times": {"this_property": ["HSE06 single point with band energies (3 atoms, 6×6×6 k-mesh, bands at 4 k-points): 11 s on 16 vCPUs (AMD EPYC)."]}}